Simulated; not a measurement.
{"formula": "Ag2GaBS4", "space_group": "I-4", "property": "point defect", "of": {"defect": "Ga vacancy"}, "method": {"name": "HSE06 supercell at one k-point, with the atoms held where r²SCAN left them after a search in PBEsol, and corrected for its size", "program": "VASP 6.6.1, with our DFT code for the band gap and the permittivities, and pydefect 0.10.1 for the correction", "known_error": "This sort of defect wasn't checked systematically, but donors' levels deeper than 0.1 eV were 0.3 eV from measured ones on average, and anion vacancies' 0.5 eV."}, "notes": ["Charges from +3 to −3 were calculated, in a supercell of 48 atoms whose images lie 10.1 Å apart. There, at one mean-value k-point, away from Γ, VASP relaxed 42 defect structures with PBEsol, and then, with r²SCAN, the best at each charge that the defect held. A relaxation stops, often at its first step in the second functional, once it is predicted to gain under 4 meV more in the first or 8 meV in the second, and that gain is counted. One that runs out of steps may have up to 50 meV left. The size correction (after Kumagai and Oba) uses a static permittivity of 9.0 to 9.5 by axis.", "At a charge of −1 or above, the vacancy's holes can bond the anions around it in many ways. So further starting structures brought those anions together, or moved one towards the empty site. The most promising new structures, if any, were also relaxed in r²SCAN, and count where it finds them clearly lower. A still lower one isn't ruled out.", "Only the nearest neighbours are listed, so longer bonds may be left out.", "The remaining notes are on the crystal's structure and ground state.", "r²SCAN puts Cu's and Ag's filled d levels too high, so such a compound's gap is typically 0.6 to 1.1 eV too narrow, and can close."], "caution": "Some of these results are doubtful; see the notes after them.", "structure": {"cell": {"a": 5.611, "c": 9.543}, "sites": [["Ag", "2a", 0, 0, 0], ["Ag", "2c", 0, 0.5, 0.25], ["Ga", "2b", 0, 0, 0.5], ["B", "2d", 0, 0.5, 0.75], ["S", "8g", 0.1853, 0.2802, 0.637]], "relaxed_in": "r²SCAN", "starting_structure": "a calculated one from the Alexandria database"}, "values": {"host_band_gap_eV": 2.82, "stable_charges": [1, -1, -2, -3], "transition_levels": [{"charges": "+1/-1", "above_valence_band_eV": 0.94, "below_conduction_band_eV": 1.87}, {"charges": "-1/-2", "above_valence_band_eV": 1.26, "below_conduction_band_eV": 1.56}, {"charges": "-2/-3", "above_valence_band_eV": 1.54, "below_conduction_band_eV": 1.28}]}, "ground_state": {"method": "r²SCAN", "program": "our DFT code", "energy_above_hull_meV_per_atom": 20, "magnetic_order": "none"}, "notes_on_the_results": {"notes": ["VASP then ran HSE06 on seven of the defect's structures and on the perfect cell, with the atoms held. Those are the states that were stable in r²SCAN or might become so, and the hybrid hasn't tested any other charge. The valence-band top is the perfect cell's highest level, moved by r²SCAN's step from its k-point to the true top, and the gap of 2.8 eV is HSE06's by our DFT code.", "As the Fermi level rises through the gap, the defect's charge goes from +1 to −1, then −2, then −3. (+1/−1) lies 0.94 eV above the valence-band top and 1.87 eV below the conduction-band bottom. It takes more than one electron at once (negative U), and there the charge 0 lies 0.12 eV higher. (−1/−2) lies 1.26 eV above the valence-band top and 1.56 eV below the conduction-band bottom. (−2/−3) lies 1.54 eV above the valence-band top and 1.28 eV below the conduction-band bottom.", "Counting from the valence-band top, the study from r²SCAN's energies, in the same gap, has (+1/0) at 0.76 eV; (0/−1) at 1.01 eV; (−1/−3) at 1.36 eV.", "At a charge of −3, its 4 nearest S (at first 2.29 Å away) move about 0.1 Å inwards. At a charge of −2, with one unpaired electron and 52% of the atoms' spin on three S and one Ag, one Ag atom nearby moves 2.1 Å towards the site, and then has 4 S at 2.39 to 2.63 Å. At a charge of −1, one S atom nearby moves 1.4 Å towards the site, and then has 1 S at 2.08 Å and 2 Ag at 2.48 Å. At a charge of +1, one S atom nearby moves 2.0 Å, into the empty site, and then has 2 S at 2.08 to 2.15 Å.", "HSE06 often makes so wide a gap too narrow, by a few tenths of an eV or, in the widest, by over 2 eV, so levels may lie further from one edge or both than is given, and one just inside the true gap may be missed."]}, "run_times": {"this_property": ["Our DFT code, r²SCAN single point (8 atoms, 4×4×4 k-mesh): 8 s on 4 vCPUs (AMD EPYC).", "Our DFT code, HSE06 single point with band energies (8 atoms, 4×4×4 k-mesh, bands at 1 k-point): 25 s on 16 vCPUs (AMD EPYC).", "Our DFT code, r²SCAN single point with band energies (8 atoms, 5×5×5 k-mesh, bands at 4 k-points): 7 s on 4 vCPUs (AMD EPYC).", "Our DFT code, r²SCAN DFPT Γ-point phonons, permittivity and Born charges with their ground state (8 atoms, 5×5×5 k-mesh, further k-points of its own for the field's response): 21 s on 16 vCPUs (AMD EPYC).", "pydefect, finite-size charge corrections, 58 runs: 2 to 3 s each on 4 vCPUs, summing to 2.2 min.", "Its runs, timed or not, include those on the perfect crystal, and the semilocal search for the defect's structures."]}}